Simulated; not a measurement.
{"material": "amorphous SiO₂/largely crystalline HfO₂ with an oxide layer of 75% Lu and 25% Ga", "family": "dipole layers between amorphous silica and largely crystalline hafnia", "design": {"dopant": "Ga", "codopant": "Lu", "share": 75}, "added_cations_1e14_per_cm2": {"Ga": 1.81, "Lu": 5.44}, "method": "Learned potentials made this structure. NEP89 quenched the two films, and PET-MAD relaxed them, and then, with every mass set to 25 u, melted the middle of the stack at 5000 K, held it at 3200 K for 4.5 ps, cooled it to 1400 K in 9 ps and then to 100 K, and relaxed it. r²SCAN at 500 eV (PAW, Γ point, dipole correction) then relaxed it for up to 12 steps, towards 0.12 eV/Å. Atoms tagged 0 stayed where the potentials put them, and those tagged 2 moved as one body. The undoped stacks' and crystalline oxides' values were calculated beforehand in the DFT code, with the same PAW files. A threshold shift is the vacuum step of a blank, which is the same stack with a layer of HfO₂, less this stack's.", "check_against_measurements": "This method missed its check: for six elements, differences between mean shifts were 0.32 V off, where 0.25 was allowed and predicting no change gives 0.44. That supports a large change's direction, and not its size. The other quantities are unchecked. No measured shift was compared for Ga. No measured shift was compared for Lu.", "limits": "There is no silicon channel, gate metal or fixed charge, and the layer was put at the interface by hand. The potentials have no explicit long-range electrostatics. PET-MAD's energies favour large dipoles more than r²SCAN's do, so it probably exaggerates differences between layers. The slab's free faces can set its gap. The melt's height is fixed by an assumed volume for each oxide, which the added thickness mostly repeats.", "note": "This is one small glass. Its step scatters from glass to glass by 0.6 to 1.2 V, depending on the layer, so only the mean of many is a prediction. A state's shares are as the DFT code divides it among the atoms, and another division would give other shares.", "zero_of_the_shifts": "The blank only adds HfO₂ to HfO₂, which should shift nothing, yet its vacuum step lies 0.26 ± 0.05 V from that of the stack with no layer, for an unknown cause. So the zero of these shifts is unsure by about that much, and those from the blank were mostly more negative than the measured ones. This layer's mean shift is negative from the blank and positive from the stack with no layer, so the calculation doesn't show which way it moves a threshold.", "threshold_shift_of_all_cells_V": {"mean": -0.138, "standard_error": 0.07, "cells": 128, "mean_from_the_stack_with_no_layer": 0.127}, "r2SCAN": {"vacuum_step_hafnia_less_silica_eV": -1.012, "slab_gap_eV": 3.812, "highest_filled_state_shares": {"Si": 0.02, "O": 0.89, "Hf": 0.03, "Ga": 0.0, "Lu": 0.06}, "lowest_empty_state_shares": {"Si": 0.0, "O": 0.4, "Hf": 0.6, "Ga": 0.0, "Lu": 0.0}, "threshold_shift_V": -0.236, "largest_force_left_eV_per_angstrom": 0.109, "dopants": {"Ga": {"effective_coordination_number": 3.98, "oxygen_bond_angstrom": 1.858, "share_of_its_oxygens_on_Si": 0.38, "share_of_its_oxygens_on_Hf": 0.62}, "Lu": {"effective_coordination_number": 4.71, "oxygen_bond_angstrom": 2.182, "share_of_its_oxygens_on_Si": 0.65, "share_of_its_oxygens_on_Hf": 0.43}}, "Si_O_Si_bridges": 37, "oxygens_on_one_Si": 22, "O_O_bonds": 0}, "structure_from_the_learned_potentials": {"cell_angstrom": [10.5, 10.5, 29.0], "elements": "Si O O O O O O Si O Si O O Si O Si Si O O O O O O O Si O Si Si Si O Si O O Si O Si O O O Si Si O O O O O O Si Si O O O O O O Si Si O O O O O Si Si O O O O Si O Si O Si Hf O O Hf O O Hf Hf Hf O O Hf O O Hf O O O O O O Hf Hf O O Hf O O O O O O O O Hf O O Hf O O Hf Hf O O Hf O O O O O O Hf O Hf O O O Hf O O O Hf Hf Hf Hf O O O O O Hf Hf O O O O O O O O Ga Lu Lu Lu Ga O O Lu O O Lu Lu", "tags": "11101010101011101001100101010110001111101001011000011100110100110100000121111222111222112121221211121112111222122122121122212111121221212121222211111111111111111111", "positions_angstrom": [[7.142, 9.178, 14.152], [4.155, 9.742, 10.291], [4.633, 7.27, 16.193], [4.388, 4.452, 6.179], [1.19, 8.624, 9.843], [7.135, 4.186, 6.112], [9.509, 0.989, 12.274], [8.097, 5.47, 6.488], [7.218, 10.386, 13.071], [2.338, 1.19, 5.924], [5.93, 1.3, 9.912], [5.652, 2.505, 7.557], [5.752, 6.296, 9.198], [7.305, 6.295, 10.005], [5.664, 6.103, 16.522], [0.326, 8.301, 8.549], [9.345, 7.778, 9.188], [5.387, 7.601, 8.157], [7.51, 8.94, 7.09], [2.815, 0.31, 16.302], [10.462, 7.959, 12.379], [2.685, 3.723, 7.892], [7.8, 0.941, 7.681], [10.254, 3.645, 10.285], [9.202, 10.196, 5.535], [8.113, 1.254, 13.015], [0.176, 9.542, 5.866], [1.268, 8.205, 11.436], [9.549, 5.746, 5.787], [4.44, 0.854, 10.431], [10.041, 5.394, 10.193], [5.148, 8.707, 5.895], [6.307, 1.23, 8.328], [0.181, 9.492, 7.48], [3.713, 9.626, 11.892], [4.584, 6.301, 10.238], [8.482, 1.833, 14.53], [2.039, 6.812, 11.638], [8.838, 6.231, 9.346], [5.132, 10.328, 6.151], [2.845, 4.971, 13.392], [1.743, 5.409, 5.951], [5.978, 4.854, 8.393], [8.702, 3.28, 10.215], [0.517, 6.892, 7.758], [3.318, 1.822, 9.742], [2.272, 4.009, 14.525], [0.481, 6.482, 6.184], [0.49, 7.967, 5.399], [2.345, 2.781, 5.466], [3.814, 0.568, 5.606], [5.862, 9.5, 15.182], [2.026, 9.614, 11.98], [8.406, 9.33, 15.152], [2.765, 4.144, 6.321], [6.256, 7.944, 6.826], [7.072, 0.913, 16.613], [4.869, 9.885, 17.562], [8.501, 5.274, 8.063], [4.048, 0.782, 12.06], [6.557, 0.323, 5.488], [7.849, 10.387, 6.419], [6.224, 9.999, 16.654], [8.14, 3.523, 16.62], [1.267, 0.123, 5.294], [0.816, 2.788, 9.335], [5.297, 0.058, 7.777], [2.272, 2.344, 8.637], [1.971, 1.234, 7.507], [5.749, 4.013, 7.003], [7.004, 6.656, 6.208], [8.287, 2.0, 16.094], [10.029, 2.208, 23.271], [9.922, 3.818, 19.3], [4.39, 2.276, 18.021], [0.604, 5.746, 19.547], [9.628, 5.965, 17.821], [3.631, 3.957, 23.697], [2.189, 7.456, 22.176], [4.78, 5.706, 23.264], [0.377, 6.058, 16.192], [9.596, 1.384, 16.904], [4.532, 4.103, 19.794], [10.027, 5.708, 23.279], [6.029, 5.706, 21.679], [6.071, 0.455, 23.645], [0.651, 2.249, 19.65], [1.91, 3.987, 19.977], [8.879, 7.459, 23.706], [9.381, 6.697, 15.035], [8.883, 0.464, 23.706], [1.992, 0.507, 20.043], [8.88, 3.956, 23.701], [4.778, 9.203, 23.269], [0.74, 9.067, 19.568], [0.779, 9.201, 21.694], [1.821, 7.356, 20.071], [7.438, 4.17, 11.683], [8.678, 5.171, 12.882], [0.822, 3.959, 23.644], [4.652, 7.554, 19.534], [1.283, 7.73, 15.648], [7.145, 9.182, 17.802], [3.307, 9.204, 21.882], [7.184, 7.508, 20.021], [9.718, 9.101, 18.071], [3.17, 3.976, 18.057], [8.558, 2.209, 21.882], [0.823, 0.458, 23.644], [7.444, 7.458, 22.172], [4.728, 0.507, 19.835], [3.631, 7.456, 23.696], [10.03, 9.207, 23.281], [5.653, 5.841, 19.504], [8.557, 9.21, 21.895], [3.303, 5.706, 21.88], [8.506, 0.311, 18.44], [0.786, 2.207, 21.688], [4.817, 5.113, 17.565], [0.702, 0.122, 14.346], [0.777, 5.711, 21.692], [3.31, 2.205, 21.887], [6.072, 3.963, 23.644], [5.656, 2.386, 19.611], [3.632, 0.454, 23.7], [5.726, 9.206, 19.608], [10.021, 0.582, 19.662], [2.205, 9.209, 18.206], [1.691, 5.508, 17.803], [7.445, 0.459, 22.178], [9.866, 7.388, 19.897], [8.556, 5.709, 21.891], [6.071, 7.452, 23.64], [8.473, 7.514, 18.439], [7.442, 3.959, 22.172], [3.214, 0.575, 18.322], [4.778, 2.206, 23.276], [5.845, 4.991, 12.28], [6.032, 2.212, 21.694], [7.146, 4.338, 19.831], [0.821, 7.458, 23.654], [6.032, 9.202, 21.687], [2.193, 3.956, 22.171], [2.194, 0.455, 22.173], [4.257, 8.435, 12.75], [6.803, 6.42, 17.734], [7.177, 2.408, 12.428], [7.492, 2.117, 18.803], [6.459, 5.52, 15.267], [1.794, 2.185, 17.989], [2.855, 3.78, 16.01], [7.345, 0.001, 20.056], [7.767, 6.179, 14.182], [1.211, 1.489, 15.846], [0.45, 5.534, 12.594], [3.114, 8.66, 16.333], [8.288, 3.79, 18.447], [0.755, 4.728, 14.743], [7.075, 7.728, 13.482], [4.217, 6.304, 12.272], [1.857, 2.504, 14.048], [0.489, 3.547, 11.746], [1.009, 1.246, 12.564], [10.238, 8.751, 14.392]]}, "structure_after_r2SCAN": {"cell_angstrom": [10.5, 10.5, 29.0], "elements": "Si O O O O O O Si O Si O O Si O Si Si O O O O O O O Si O Si Si Si O Si O O Si O Si O O O Si Si O O O O O O Si Si O O O O O O Si Si O O O O O Si Si O O O O Si O Si O Si Hf O O Hf O O Hf Hf Hf O O Hf O O Hf O O O O O O Hf Hf O O Hf O O O O O O O O Hf O O Hf O O Hf Hf O O Hf O O O O O O Hf O Hf O O O Hf O O O Hf Hf Hf Hf O O O O O Hf Hf O O O O O O O O Ga Lu Lu Lu Ga O O Lu O O Lu Lu", "tags": "11101010101011101001100101010110001111101001011000011100110100110100000121111222111222112121221211121112111222122122121122212111121221212121222211111111111111111111", "positions_angstrom": [[7.393, 9.337, 14.07], [4.292, 9.753, 10.394], [4.945, 7.382, 16.131], [4.388, 4.452, 6.179], [1.229, 8.649, 9.807], [7.135, 4.186, 6.112], [9.68, 1.116, 12.188], [8.097, 5.47, 6.488], [7.388, 10.551, 13.001], [2.338, 1.19, 5.924], [5.953, 1.338, 9.914], [5.652, 2.505, 7.557], [5.79, 6.299, 9.196], [7.352, 6.284, 10.002], [5.988, 6.233, 16.485], [0.326, 8.301, 8.549], [9.352, 7.799, 9.186], [5.387, 7.601, 8.157], [7.51, 8.94, 7.09], [3.242, 0.484, 16.191], [10.589, 8.01, 12.36], [2.685, 3.723, 7.892], [7.8, 0.941, 7.681], [10.32, 3.699, 10.285], [9.202, 10.196, 5.535], [8.302, 1.409, 12.958], [0.176, 9.542, 5.866], [1.367, 8.274, 11.396], [9.549, 5.746, 5.787], [4.478, 0.886, 10.448], [10.119, 5.438, 10.141], [5.148, 8.707, 5.895], [6.307, 1.23, 8.328], [0.181, 9.492, 7.48], [3.778, 9.724, 11.974], [4.668, 6.324, 10.281], [8.742, 1.968, 14.459], [2.2, 6.925, 11.617], [8.882, 6.24, 9.325], [5.132, 10.328, 6.151], [3.045, 5.08, 13.335], [1.743, 5.409, 5.951], [5.978, 4.854, 8.393], [8.77, 3.354, 10.241], [0.517, 6.892, 7.758], [3.32, 1.787, 9.73], [2.513, 4.121, 14.486], [0.481, 6.482, 6.184], [0.49, 7.967, 5.399], [2.345, 2.781, 5.466], [3.814, 0.568, 5.606], [6.142, 9.635, 15.138], [2.101, 9.688, 11.925], [8.677, 9.51, 15.034], [2.765, 4.144, 6.321], [6.256, 7.944, 6.826], [7.402, 1.038, 16.564], [5.242, 9.976, 17.52], [8.501, 5.274, 8.063], [4.061, 0.889, 12.076], [6.557, 0.323, 5.488], [7.849, 10.387, 6.419], [6.581, 10.115, 16.597], [8.477, 3.644, 16.566], [1.267, 0.123, 5.294], [0.837, 2.778, 9.347], [5.297, 0.058, 7.777], [2.272, 2.344, 8.637], [1.971, 1.234, 7.507], [5.749, 4.013, 7.003], [7.004, 6.656, 6.208], [8.601, 2.127, 16.027], [10.446, 2.315, 23.194], [10.311, 3.899, 19.256], [4.762, 2.4, 17.952], [0.987, 5.858, 19.483], [9.952, 6.022, 17.79], [4.048, 4.064, 23.621], [2.606, 7.562, 22.099], [5.197, 5.812, 23.187], [0.696, 6.21, 16.166], [9.931, 1.505, 16.8], [4.926, 4.209, 19.74], [10.445, 5.814, 23.203], [6.446, 5.813, 21.602], [6.488, 0.562, 23.568], [1.044, 2.347, 19.584], [2.314, 4.089, 19.894], [9.297, 7.565, 23.629], [9.65, 6.862, 15.062], [9.3, 0.571, 23.629], [2.401, 0.599, 19.964], [9.298, 4.063, 23.624], [5.195, 9.31, 23.193], [1.152, 9.173, 19.465], [1.196, 9.307, 21.617], [2.223, 7.467, 19.977], [7.584, 4.349, 11.717], [8.896, 5.322, 12.87], [1.24, 4.066, 23.567], [5.054, 7.662, 19.544], [1.603, 7.862, 15.572], [7.527, 9.291, 17.712], [3.724, 9.311, 21.805], [7.592, 7.612, 19.957], [10.099, 9.197, 17.983], [3.528, 4.08, 17.996], [8.976, 2.315, 21.805], [1.24, 0.564, 23.567], [7.862, 7.564, 22.096], [5.127, 0.625, 19.764], [4.048, 7.562, 23.62], [10.447, 9.314, 23.204], [6.036, 5.95, 19.453], [8.975, 9.316, 21.818], [3.72, 5.813, 21.804], [8.895, 0.413, 18.359], [1.203, 2.313, 21.612], [5.151, 5.236, 17.514], [0.995, 0.243, 14.293], [1.194, 5.817, 21.615], [3.727, 2.311, 21.81], [6.489, 4.069, 23.568], [6.04, 2.503, 19.535], [4.049, 0.56, 23.624], [6.12, 9.316, 19.544], [10.425, 0.687, 19.557], [2.559, 9.342, 18.048], [2.028, 5.612, 17.723], [7.863, 0.565, 22.101], [10.266, 7.505, 19.811], [8.974, 5.815, 21.814], [6.488, 7.559, 23.563], [8.849, 7.62, 18.373], [7.86, 4.066, 22.095], [3.61, 0.683, 18.236], [5.195, 2.312, 23.2], [6.023, 5.174, 12.374], [6.449, 2.319, 21.617], [7.547, 4.458, 19.762], [1.239, 7.565, 23.577], [6.449, 9.308, 21.61], [2.61, 4.062, 22.095], [2.612, 0.561, 22.096], [4.285, 8.605, 12.953], [7.132, 6.575, 17.672], [7.334, 2.576, 12.442], [7.888, 2.226, 18.751], [6.771, 5.634, 15.234], [2.163, 2.276, 17.913], [3.151, 3.868, 15.938], [7.759, 0.088, 19.978], [8.045, 6.362, 14.175], [1.568, 1.6, 15.793], [0.636, 5.616, 12.582], [3.475, 8.843, 16.106], [8.686, 3.901, 18.384], [1.009, 4.856, 14.739], [7.318, 7.877, 13.424], [4.375, 6.451, 12.321], [2.066, 2.645, 13.973], [0.616, 3.648, 11.716], [1.186, 1.38, 12.497], [10.524, 8.877, 14.356]]}, "run_times": ["melt and quench of 2 cells with the learned potential PET-MAD, 64 runs (164 atoms): 2,304 to 6,166 s each on 4 vCPUs (AMD EPYC, Intel Xeon).", "r²SCAN relaxation, 128 runs (164 atoms): 111 to 1,505 s each on 16 vCPUs (AMD EPYC, Intel Xeon).", "HSE06 single point, 4 runs (164 atoms): 470 to 1,416 s each on 16 vCPUs (AMD EPYC, Intel Xeon)."]}